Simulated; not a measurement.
{"formula": "Fe3Ni", "space_group": "I4/mmm", "property": "orbital make-up of the electronic states", "method": {"name": "r²SCAN, with Löwdin's projections of the states", "program": "our DFT code", "known_error": "In our tests on 61 crystals, our DFT code and VASP agreed within 0.05 eV on a centre and 1 point on a share nine times in ten, but another choice of orbitals often changes a share by 10 to 60% of itself, and typically moves a centre by 0.1 eV, or by 0.3 for an early metal's d and 0.7 for a metal's p."}, "notes": ["Our DFT code projects the states on free atoms' orbitals, made orthogonal by Löwdin's method, and our own script averages over energy, so counts and shares are approximate.", "A shell's centre is the mean energy of the middle 80% of its filled states, over all its element's atoms, and its marks are the means around their 10% and 90% points. Its count includes its share of the bonds, so a formally empty shell has one too.", "Energies are from the Fermi level, and states are counted down to −12 eV. A shell may have gaps between its marks, so its centre is a mean and needn't be a level. Weight in a distant band can pull a mark far out, and the centre too.", "Densities of states are of both spins, and are converged to about 5%, except beside narrow peaks and in dips. Those at the Fermi level are averaged over about 0.1 eV, so beside a steep edge they take in its tail.", "The rest of the states lies in shells that aren't named, such as most elements' outer s, or in no orbital, as between the atoms. Most metals' empty p shells aren't projected on, so their neighbours' counts and shares take in part of that weight.", "The remaining notes are on the crystal's structure and ground state.", "r²SCAN puts the magnetic metals Cr, Fe and Co too low in energy beside many of their compounds, so one that has been made can seem unstable, most of all where that element is among its competing phases.", "r²SCAN can give a metal moments that are too large, or that the real one lacks, and can choose the wrong order."], "structure": {"cell": {"a": 3.468, "c": 15.526}, "sites": [["Fe", "4c", 0, 0.5, 0], ["Fe", "4d", 0, 0.5, 0.25], ["Fe", "4e", 0, 0, 0.1249], ["Ni", "4e", 0, 0, 0.3752]], "relaxed_in": "r²SCAN", "starting_structure": "a calculated one from the Alexandria database"}, "values": {"filled_shells": {"Fe 3d": {"electrons_per_atom": 6.7, "centre_eV": -2.89, "lower_mark_eV": -5.0, "upper_mark_eV": -1.0}, "Ni 3d": {"electrons_per_atom": 8.8, "centre_eV": -2.48, "lower_mark_eV": -4.3, "upper_mark_eV": -1.1}}, "states_at_the_fermi_level_per_eV_per_atom": 0.74, "mean_states_per_eV_per_atom_in_ranges_from_the_fermi_level": {"−1.5 to 0 eV": 0.99, "−0.3 to 0 eV": 0.69, "0 to 0.3 eV": 0.87, "0 to 1.5 eV": 0.77}, "shares_at_the_fermi_level_percent": {"Fe 3d": 64, "Ni 3d": 20, "the rest": 15}, "states_at_the_fermi_level_per_eV_per_atom_of_its_element": {"Fe 3d": 0.63, "Ni 3d": 0.6}}, "ground_state": {"method": "r²SCAN", "program": "our DFT code", "energy_above_hull_meV_per_atom": 74, "magnetic_order": "ferromagnetic"}, "notes_on_the_results": {"notes": ["Within 1.5 eV of the Fermi level the density of states, per eV and atom and averaged over about 0.1 eV, is highest (1.99) at the lower end of that range. Within 1.5 eV of the Fermi level it is lowest (0.60) at +0.60 eV.", "The remaining notes are on the crystal's structure and ground state.", "Another structure of this formula, one built by analogy with a form of Fe₃Co, in space group P4/mmm, lies 50 meV per atom below the crystal."]}, "run_times": {"this_property": ["Our DFT code, r²SCAN single point with density of states (8 atoms, 11×11×11 k-mesh, 19×19×19 k-mesh for the density of states, spin-polarised): 2.0 min on 16 vCPUs (Intel Xeon)."]}}